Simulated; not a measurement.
{"material": "amorphous Hf₇₀Al₃₀ oxynitride with 32% N", "nominal_atomic_percent": {"Al": 11.56, "Hf": 26.98, "N": 19.67, "O": 41.79}, "how_its_cells_were_made": "The learned potential PET-MAD-S 1.6 cooled 6 melts of about 100 atoms (starting temperature 4000 to 4500 K) at 87 to 99 K/ps, with its pressure corrected to DFT's, to 45% of their starting temperature, and then to 300 K in a few ps. VASP, in r²SCAN+rVV10 without spin, then relaxed each glass's atoms and volume at 0 K. Springs kept the hot anions from pairing. So fast a quench leaves more disorder than a real glass has, and the composition may really crystallise or unmix.", "cell": "Number 4 of 6. One cell's values scatter about the glass's.", "atoms_in_the_cell": {"Al": 12, "Hf": 27, "N": 20, "O": 42}, "structure": {"method": "A learned potential's quench, last relaxed in r²SCAN+rVV10 by our DFT code.", "cubic_cell_side_angstrom": 10.641, "positions_angstrom": {"Al": [[9.09, 0.39, 0.18], [6.1, 7.11, 6.99], [0.56, 2.12, 9.39], [8.58, 7.6, 5.84], [8.19, 5.46, 8.93], [6.32, 9.77, 5.97], [7.21, 3.06, 10.38], [6.08, 1.66, 7.56], [6.76, 2.08, 5.04], [8.7, 2.8, 7.77], [7.27, 9.26, 8.89], [1.55, 10.13, 9.57]], "Hf": [[5.05, 5.49, 9.42], [4.37, 8.72, 8.85], [1.35, 0.5, 1.91], [6.83, 1.31, 2.14], [0.44, 5.04, 6.37], [2.62, 7.79, 0.81], [1.72, 10.38, 6.45], [5.67, 7.07, 3.69], [4.69, 4.79, 6.41], [6.17, 9.09, 1.11], [8.51, 5.57, 3.93], [2.63, 7.34, 6.47], [8.56, 9.58, 3.34], [5.44, 4.13, 2.13], [9.67, 1.86, 4.59], [10.34, 7.89, 8.85], [10.11, 3.56, 1.93], [2.14, 2.6, 4.3], [4.41, 0.95, 10.58], [2.96, 2.65, 7.6], [3.93, 9.85, 3.37], [9.2, 10.39, 7.31], [0.57, 5.13, 9.51], [2.65, 5.54, 3.77], [0.9, 8.11, 3.73], [7.98, 6.39, 0.93], [2.46, 3.89, 1.06]], "N": [[7.13, 4.9, 10.44], [5.83, 2.43, 0.7], [5.16, 0.13, 1.96], [7.92, 10.3, 1.42], [4.22, 4.09, 8.26], [0.99, 6.52, 7.89], [8.81, 8.29, 7.55], [7.96, 0.91, 3.9], [4.34, 6.69, 7.63], [6.9, 5.55, 2.64], [1.91, 6.9, 2.51], [6.0, 8.82, 7.53], [3.23, 9.84, 10.34], [0.53, 3.42, 0.13], [1.28, 6.4, 5.11], [9.52, 6.33, 9.95], [2.23, 9.01, 5.07], [0.32, 1.89, 2.95], [6.92, 6.72, 5.34], [2.95, 4.02, 5.71]], "O": [[5.84, 10.0, 9.91], [2.76, 0.89, 3.4], [9.79, 1.61, 8.44], [9.36, 4.36, 8.15], [5.36, 9.07, 4.6], [2.66, 1.4, 5.97], [1.89, 1.13, 8.69], [1.22, 4.27, 2.74], [1.0, 8.53, 10.35], [0.47, 9.77, 8.07], [8.89, 9.87, 9.51], [3.47, 3.51, 2.9], [8.93, 3.63, 3.71], [10.48, 9.79, 2.83], [4.43, 5.74, 2.82], [8.02, 9.41, 5.44], [4.26, 4.55, 0.45], [6.12, 2.78, 3.51], [6.74, 5.85, 8.06], [8.6, 2.2, 0.65], [4.57, 1.41, 8.5], [7.36, 0.29, 7.81], [9.5, 5.59, 2.1], [7.28, 8.05, 2.55], [0.3, 0.56, 0.04], [2.24, 9.34, 2.26], [1.99, 5.76, 0.07], [7.18, 2.69, 8.66], [8.33, 2.27, 6.15], [2.74, 1.86, 0.74], [5.93, 3.18, 6.28], [4.57, 8.23, 2.19], [4.31, 7.27, 10.29], [9.31, 5.77, 5.85], [1.22, 3.58, 8.19], [0.42, 3.18, 5.43], [10.49, 0.29, 5.75], [2.84, 9.09, 7.63], [7.14, 7.86, 10.34], [9.45, 7.69, 4.17], [5.82, 0.81, 5.9], [4.03, 6.54, 5.09]]}}, "density": {"method": "The volume that VASP's r²SCAN+rVV10 gave after the learned potential's quench.", "known_error": "It was 4% from the measured density (root mean square) in 45 oxide glasses and dense films.", "g_per_cm3": 8.4}, "thermal_conductivity": {"method": "Calculated by the harmonic theory of Allen and Feldman, in r²SCAN+rVV10 without spin, by our plane-wave PAW DFT code. That relaxed the cell's atoms again at its volume, to 0.003 eV/Å, and found its force constants by perturbation theory, at 500 eV and Γ. They were interpolated to 4×4×4 wavevectors, with the long-ranged forces of the Born charges. A mode's diffusivity sums its couplings to the others by the heat flux, and we gave that sum's delta function a Gaussian's standard deviation of 1.3 meV, which is four spacings of the lower half of the modes. The modes have Bose–Einstein statistics, and the structure is frozen at every temperature. Anharmonicity, the long free paths of sound waves, any electrons' heat and a film's interfaces are left out.", "known_error": "It usually reads low, and it failed its check on films. For about 55 bulk oxide glasses at room temperature, it gave a median 0.8 of the measured value, and 0.65 to 1.1 for eight in ten. About a quarter of those were measured as diffusivities, which we multiplied by our own heat capacities. For 19 oxide and nitride films the median was 0.8 too, but that range was 0.5 to 1.6, and it predicted the changes between one laboratory's films no better than assuming none. In–Zn and In–Ga–Zn oxides read 0.45 to 0.75, and no oxide of Hf or Zr could be checked. Other temperatures are nearly unchecked, and the cold values can be much lower still, as Si₃N₄'s was at 100 K.", "at_300_k_w_per_m_k": 0.855, "along_x_y_and_z_at_300_k_w_per_m_k": [0.819, 0.899, 0.845], "by_temperature_w_per_m_k": {"100 K": 0.39, "150 K": 0.551, "200 K": 0.682, "250 K": 0.781, "300 K": 0.855, "400 K": 0.949, "500 K": 1.0, "600 K": 1.04}}, "dielectric_response": {"method": "Perturbation theory in r²SCAN+rVV10 by our DFT code, on a shifted 2×2×2 mesh, with the ions' part from the harmonic modes at Γ. One soft mode can dominate that part in a cell.", "known_error": "These weren't themselves checked against measurements. In 356 oxide cells both constants were a median 2% above those of a method in VASP, whose static constant erred by about 25% against measured oxides. That one was 1.6 to 1.8 times too high for five of nine films with much La or Zr, and only 0.4 to 0.6 of the four highest measured constants, those of Nb₂O₅, SrTa₂O₆, LaLuO₃ and a bismuth borate.", "electronic_dielectric_constant": 4.96, "static_dielectric_constant": 18.8, "mean_born_charges_e": {"Al": 3.0, "Hf": 4.77, "N": -3.06, "O": -2.47}}, "run_times": ["r²SCAN+rVV10 relaxation, perturbation theory with a field and Allen–Feldman sums in our DFT code (101 atoms): 731 s on 16 vCPUs (AMD EPYC)."]}